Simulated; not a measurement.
{"formula": "C11H11Cl2N3O3", "space_group": "P-1", "property": "Bader charges", "method": {"name": "r²SCAN+rVV10, with Bader's analysis of the density", "program": "our DFT code", "known_error": "In our tests on over 100 crystals, our DFT code's and VASP's mean charges of an element differed by 0.01 e in the median, and by about 0.3 e at most, in perchlorates, where our DFT code's match a calculation with all the electrons."}, "notes": ["Sites are numbered by element in the order of the structure's list, and are given only where an element's atoms differ by 0.05 e or more.", "A Bader charge is not an oxidation state: in a salt it's usually smaller, and in an alloy it also counts how the atoms share the space.", "Our own script averages the atoms' charges, and gives any maximum of the density on a bond between two like atoms of a non-metal or metalloid to those atoms.", "The remaining notes are on the crystal's structure and ground state.", "In a crystal of molecules, the gap in r²SCAN+rVV10 was typically 35 to 45% narrower than by G₀W₀ in our tests."], "structure": {"cell": {"a": 6.007, "b": 8.072, "c": 13.551, "alpha": 109.89, "beta": 98.4, "gamma": 93.55}, "sites": [["C", "2i", 0.0102, 0.2101, 0.1141], ["C", "2i", 0.109, 0.2836, 0.0489], ["C", "2i", 0.1331, 0.2368, 0.2156], ["C", "2i", 0.1729, 0.9288, 0.7451], ["C", "2i", 0.1784, 0.6536, 0.4612], ["C", "2i", 0.242, 0.8018, 0.334], ["C", "2i", 0.3032, 0.9592, 0.8558], ["C", "2i", 0.3218, 0.38, 0.0822], ["C", "2i", 0.347, 0.3351, 0.2513], ["C", "2i", 0.437, 0.4057, 0.1839], ["C", "2i", 0.4437, 0.2145, 0.5364], ["H", "2i", 0.0894, 0.5368, 0.3957], ["H", "2i", 0.1303, 0.1877, 0.3554], ["H", "2i", 0.0534, 0.7389, 0.4944], ["H", "2i", 0.1033, 0.881, 0.3553], ["H", "2i", 0.1737, 0.6832, 0.2643], ["H", "2i", 0.2713, 0.6118, 0.522], ["H", "2i", 0.2977, 0.9035, 0.9906], ["H", "2i", 0.3483, 0.1384, 0.5733], ["H", "2i", 0.3735, 0.8777, 0.3139], ["H", "2i", 0.3925, 0.4356, 0.03], ["H", "2i", 0.4364, 0.3543, 0.3305], ["O", "2i", 0.2526, -0.0117, 0.6844], ["O", "2i", 0.352, 0.261, 0.4635], ["O", "2i", 0.49, 0.0473, 0.8869], ["N", "2i", 0.0351, 0.1672, 0.2812], ["N", "2i", 0.2029, 0.8847, 0.9168], ["N", "2i", 0.3357, 0.7488, 0.4219], ["Cl", "2i", 0.0405, 0.7424, 0.0751], ["Cl", "2i", 0.3011, 0.4662, 0.7725]], "relaxed_in": "r²SCAN+rVV10", "starting_structure": "a measured one from the Crystallography Open Database"}, "values": {"mean_charges_e": {"C": 0.58, "H": 0.16, "O": -1.23, "N": -1.34, "Cl": -0.23}, "charges_of_unlike_sites_e": {"C1": 0.49, "C2": 0.09, "C3": 0.46, "C4": 1.53, "C5": 0.33, "C6": 0.32, "C7": 1.52, "C8": 0.08, "C9": 0.05, "C10": 0.06, "C11": 1.5, "H1": 0.03, "H2": 0.54, "H3": 0.06, "H4": 0.05, "H5": 0.03, "H6": 0.08, "H7": 0.53, "H8": 0.11, "H9": 0.1, "H10": 0.09, "H11": 0.13, "O1": -1.21, "O2": -1.27, "O3": -1.22, "N1": -1.36, "N2": -1.36, "N3": -1.3}, "mean_basin_volumes_Å3": {"C": 8.2, "H": 5.5, "O": 18.1, "N": 12.5, "Cl": 29.0}}, "ground_state": {"method": "r²SCAN+rVV10", "program": "our DFT code", "energy_above_hull_meV_per_atom": 257, "magnetic_order": "none"}, "notes_on_the_results": {"notes": ["The remaining notes are on the crystal's structure and ground state.", "Its volume ends 8% smaller than in the measured structure from which it began. The calculation leaves out thermal and zero-point expansion."]}, "run_times": {"this_property": ["Our DFT code, r²SCAN+rVV10 single point with Bader charges (60 atoms, 84 k-points): 26 s on 16 vCPUs (AMD EPYC)."]}}